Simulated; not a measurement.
{"formula": "ZnMn2O4", "space_group": "Fd-3m", "property": "the optical frequencies, with the atoms that move in each", "method": {"name": "lattice dynamics at Γ, starting from the crystal as relaxed in LDA", "program": "our DFT code", "run_in": "LDA", "as_run": ["Our DFT code calculated the vibrations at Γ by perturbation theory in LDA, for the relaxed crystal, in its magnetic order."], "in_general": "The harmonic frequencies at the zone centre of the primitive cell are calculated in the ground state's own method and magnetic order, for a metal or an insulator. They leave out the longitudinal shift, anharmonicity and the rest of the zone, so they can't show that a crystal is stable. Against 15 or more crystals' measurements, r²SCAN's and HSE06's highest frequency was typically 2 or 3% off, more if soft. Our DFT code gives the force constants, or VASP the forces on displaced atoms, from which our own scripts take them. The scripts impose the crystal's symmetry and the acoustic sum rule, and find the modes.", "caveats": ["The ground state's runs didn't search the filling of the open d or f shell, so a state of lower energy, perhaps with a gap, may have been missed."]}, "notes": ["Our DFT code calculated the vibrations at Γ by perturbation theory in LDA, for the relaxed crystal, in its magnetic order."], "structure": {"origin_choice": 2, "cell": {"a": 8.043}, "sites": [["Zn", "8a", 0.125, 0.125, 0.125], ["Mn", "16d", 0.5, 0.5, 0.5], ["O", "32e", 0.2616, 0.2616, 0.2616]], "relaxed_in": "LDA", "starting_structure": "a measured one from the Crystallography Open Database"}, "values": {"lowest_optical_vibration_at_Γ_in_cm⁻¹": 112, "highest_vibration_at_Γ_without_the_longitudinal_shift_in_cm⁻¹": 700}, "notes_on_the_results": {"notes": ["Optical vibrations at Γ in cm⁻¹, each with the element that has the largest share of its kinetic energy: 112 (×3, 49% Mn), 188 (×3, 94% Zn), 221 (×3, 75% Mn), 269 (90% Mn), 292 (×2, 91% Mn), 322 (×3, 54% Mn), 430 (×3, 100% O), 450 (×2, 100% O), 483 (×3, 75% O), 495 (×2, 91% O), 504 (×3, 97% O), 530 (×3, 67% O), 614 (×3, 97% O), 646 (×3, 80% O), 684 (90% O), 700 (100% O).", "Each element's frequency in cm⁻¹, if one of its atoms moved in every primitive cell, all in step, with the other atoms held, as a root mean square over sites and directions: Zn 229, Mn 327 and O 514. The root mean square of all the frequencies at Γ, with the three acoustic ones as zero, is 435 cm⁻¹."]}, "run_times": {"this_calculation": ["Our DFT code, LDA DFPT Γ-point phonons with their ground state (14 atoms, 9×9×9 k-mesh, spin-polarised): 2.6 min on 16 vCPUs (AMD EPYC)."]}}